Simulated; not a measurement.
{"formula": "Mg2TiTa2O8", "space_group": "C2/c", "property": "effective masses", "method": {"name": "r²SCAN+U without spin–orbit coupling or phonons, as the bare bands' conductivity masses, averaged over each edge's carriers at 300 K", "program": "The DFT code and BoltzTraP2 26.3.1"}, "notes": ["A carrier's mass is the harmonic mean over directions.", "The distance to the next band is the least at one k-point, among the states within 0.1 eV of the edge.", "Spin–orbit coupling on its heavy atoms can change the masses markedly.", "The moments are held in their order, which a real crystal may have lost at 300 K. Another order, even of nearly the same energy, can halve or double a heavy mass.", "Values are capped at 50 mₑ. A heavier mass is only rough, and the interpolation's noise can make it far too light.", "These masses can depend strongly on the U, and with the same U two codes differed by a quarter in one of our tests. Real carriers in such a crystal may hop as small polarons, which are left out.", "Coordinates of k are in the reciprocal axes of the conventional cell.", "The remaining notes are on the crystal's structure and ground state.", "In our tests on oxides, the gap in r²SCAN with a U missed measured ones by 0.5 eV on average, and was about as often too wide as too narrow.", "r²SCAN+U can choose the wrong magnetic order, or give one to a crystal that really has none."], "caution": "Some of these results are doubtful; see the notes after them.", "structure": {"cell": {"a": 19.231, "b": 5.983, "c": 5.167, "beta": 90.61}, "sites": [["Mg", "8f", 0.2284, 0.1413, 0.253], ["Ti", "4e", 0, 0.1453, 0.25], ["Ta", "8f", 0.1182, 0.3348, 0.7513], ["O", "8f", 0.061, 0.129, 0.9006], ["O", "8f", 0.0737, 0.3925, 0.4155], ["O", "8f", 0.1878, 0.396, 0.0425], ["O", "8f", 0.192, 0.1458, 0.615]], "relaxed_in": "r²SCAN+U (U = 1.4 eV on Ti)", "starting_structure": "a calculated one from the Alexandria database"}, "values": {"electron_mass_mₑ": 4.1, "electron_masses_by_direction_mₑ": {"at 36° from the normal to the ab plane": 2.5, "at 21° from [10−1]": 4.2, "along b": 11}, "electron_density_of_states_mass_mₑ": 8.1, "effective_density_of_conduction_states_at_300_K_per_cm3": 5.8e+20, "conduction_bottom_at": "near k = (0.04, 0.19, 0.48)", "distance_to_the_next_conduction_band_of_its_spin_eV": 0.02, "hole_mass_mₑ": 15, "hole_masses_by_direction_mₑ": {"along b": 9.8, "along c": 10, "along a": "over 50"}, "hole_density_of_states_mass_mₑ": 16, "effective_density_of_valence_states_at_300_K_per_cm3": 1.6e+21, "valence_top_at": "Γ", "distance_to_the_next_valence_band_of_its_spin_eV": 0.02}, "ground_state": {"method": "r²SCAN+U", "program": "dft", "energy_above_hull_meV_per_atom": 56, "magnetic_order": "antiferromagnetic"}, "notes_on_the_results": {"notes": ["Holes, whose edge lies at Γ: 9.81 mₑ along b, 10.5 along c and 500 along a, with a harmonic mean of 15.0. Their density-of-states mass, with all bands and valleys, is 16.0 mₑ. At the edge's own wavevector, the next band of its spin lies 0.03 eV lower. Among the states within 0.1 eV of the edge, that vertical distance falls to about 0.02 eV."], "on_the_method": {"known_error": "We have no test on magnets or on bands as narrow as its electrons' and holes', whose masses depend strongly on the functional and the U, and whose real carriers often hop as small polarons."}}, "run_times": {"this_property": ["r²SCAN+U single point with band energies, 6 runs (26 atoms, 128 k-points, spin-polarised): from 48 s (bands at 57 k-points) to 2.7 min (bands at 320 k-points) on 16 vCPUs, summing to 12 min.", "BoltzTraP2, band interpolation and Boltzmann transport (26 atoms, 14 bands, 576 irreducible k-points): 9 s on 4 vCPUs (AMD EPYC).", "Together these used 3.3 vCPU-hours."]}}